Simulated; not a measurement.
{"formula": "ZnS", "space_group": "F-43m", "property": "point defect", "of": {"defect": "interstitial Zn"}, "method": {"name": "HSE06 supercell at one k-point, with the atoms relaxed from where r²SCAN left them after a search in PBEsol, and corrected for its size, with r²SCAN's changes of energy in a larger supercell of 128 atoms", "program": "VASP 6.6.1, with our DFT code for the band gap and the permittivities, and pydefect 0.10.1 for the correction", "known_error": "This sort of defect wasn't checked systematically, but donors' levels deeper than 0.1 eV were 0.3 eV from measured ones on average, and anion vacancies' 0.5 eV; those tests had no larger supercell and no relaxation in the hybrid."}, "notes": ["Charges from +2 to 0 were calculated, in a supercell of 54 atoms whose images lie 11.4 Å apart. There, at one mean-value k-point, away from Γ, VASP relaxed eight defect structures with PBEsol, and then, with r²SCAN, the best at each charge that the defect held. A relaxation stops, often at its first step in the second functional, once it is predicted to gain under 4 meV more in the first or 8 meV in the second, and that gain is counted. One that runs out of steps may have up to 50 meV left. The size correction (after Kumagai and Oba) uses a static permittivity of 8.5.", "Only the nearest neighbours are listed, so longer bonds may be left out.", "The remaining notes are on the crystal's structure and ground state.", "The gap in r²SCAN is typically 20 to 30% too narrow, by our tests."], "caution": "Some of these results are doubtful; see the notes after them.", "values": {"host_band_gap_eV": 3.37, "stable_charges": null, "transition_levels": [{"charges": "+2/0", "above_valence_band_eV": null, "below_conduction_band_eV": null}]}, "structure": {"cell": {"a": 5.39}, "sites": [["Zn", "4a", 0, 0, 0], ["S", "4c", 0.25, 0.25, 0.25]], "relaxed_in": "r²SCAN", "starting_structure": "a measured one from the Crystallography Open Database"}, "ground_state": {"method": "r²SCAN", "program": "our DFT code", "energy_above_hull_meV_per_atom": 0, "magnetic_order": "none"}, "notes_on_the_results": {"notes": ["VASP then relaxed the perfect cell and four of the defect's structures in HSE06, on the same lattice. The perfect cell's atoms hardly moved. The valence-band top is the perfect cell's highest level, moved by r²SCAN's step from its k-point to the true top, and the gap of 3.4 eV is HSE06's by our DFT code.", "With r²SCAN, VASP also relaxed the states that are stable or nearly so in a larger supercell, of 128 atoms whose images lie 15.2 Å apart, and corrected them likewise. That changed their energies by −0.04 eV at +2, +0.02 eV at +1 and −0.08 eV at 0. HSE06 wasn't run in that cell, and its energies at those charges are given the same changes.", "As the Fermi level rises through the gap, the defect's charge seems to go from +2 to 0. (+2/0) isn't settled: at a charge of +1, the study in r²SCAN, with self-interaction taken out, traps its electron, and the hybrid binds it less than that study does, and by under 0.6 eV if at all, starting from a structure from that study. Whatever that state's energy, the charges +2 and 0 cross 2.73 eV above the valence-band top and 0.64 eV below the conduction-band bottom. The charge of 0 may not be stable at all, since the state at a charge of +1 may lie lower. No negative state was found to be stable in the gap.", "Counting from the valence-band top, the study from r²SCAN's energies, in the same gap, has (+2/+1) at 2.47 eV; (+1/0) unsettled at 2.70 eV. That study's energy at a charge of +1 isn't plain r²SCAN's, whose self-interaction tends to spread a carrier. The trapped electron's energy is taken from its orbital, as calculated in the same structure without that carrier. Not all of that study's levels are settled.", "At a charge of +2, it has 4 S at 2.32 Å. At a charge of 0, it has 4 Zn at 2.46 Å and 6 S at 2.73 to 2.88 Å.", "The defect's own relaxation in HSE06 gained 0.01 eV at +2 and 0.01 eV at 0. With self-interaction taken out, the study in r²SCAN traps an electron 0.90 eV from the conduction-band bottom, at a charge of +1. Methods can differ by half an eV or more on such a carrier, even on one structure.", "No run was made at a negative charge, since the search stops where PBEsol shows no level of the defect's own for more electrons, so such a state isn't ruled out.", "These further numbers aren't settled. A state at a charge of +1 isn't counted, since a carrier is bound less than in r²SCAN with its self-interaction taken out. If it is counted, then by HSE06's own states, at +2, +1 and 0, the metastable (+2/+1) lies 0.53 eV below the conduction-band bottom.", "HSE06 often makes so wide a gap too narrow, by a few tenths of an eV or, in the widest, by over 2 eV, so levels may lie further from one edge or both than is given, and one just inside the true gap may be missed."]}, "run_times": {"this_property": ["Our DFT code, r²SCAN single point (2 atoms, 6×6×6 k-mesh): 4 s on 4 vCPUs (AMD EPYC).", "Our DFT code, HSE06 single point (2 atoms, 6×6×6 k-mesh): 4 s on 16 vCPUs (AMD EPYC).", "Our DFT code, r²SCAN single point with band energies (2 atoms, 432 k-points, bands at 4 k-points): 3 s on 4 vCPUs (AMD EPYC).", "Our DFT code, r²SCAN DFPT Γ-point phonons, permittivity and Born charges with their ground state (2 atoms, 7×7×7 k-mesh, 7×7×7 k-mesh for the density and further k-points of its own for the field's response): 7 s on 4 vCPUs (AMD EPYC).", "pydefect, finite-size charge corrections, 20 runs: 2 to 3 s each on 4 vCPUs, summing to 48 s.", "Its runs, timed or not, include those on the perfect crystal, and the semilocal search for the defect's structures."]}}